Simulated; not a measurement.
{"formula": "Cs2W3O9(TeO3)", "space_group": "P6_3", "property": "the elastic constants, and the bulk, shear and Young's moduli", "method": {"name": "small strains, starting from the crystal as relaxed in r²SCAN+D3", "program": "our DFT code", "run_in": "r²SCAN+D3", "as_run": ["Our DFT code strained the relaxed crystal, in r²SCAN+D3."], "by_quantity": ["bulk modulus: r²SCAN+D3, Hill's mean"], "in_general": "The cell is strained slightly along each independent direction, its atoms are relaxed, and the elastic constants are read from the stresses, in the ground state's own method and magnetic order. The moduli are Hill's means for a dense polycrystal at 0 K. They say how a perfect crystal gives at first, and nothing of when it yields or breaks. Our DFT code, VASP or ABINIT gives the forces and stresses, and our own scripts fit the constants to them. Outside our DFT code they also relax the atoms, and they correct VASP's stress for its cutoff."}, "notes": ["Our DFT code strained the relaxed crystal, in r²SCAN+D3."], "caution": "Some of these results are doubtful; see the notes after them.", "values": {"bulk_modulus_in_GPa": 61, "shear_modulus_in_GPa": 33, "Young's_modulus_in_GPa": 83}, "structure": {"cell": {"a": 7.326, "c": 12.383}, "sites": [["Cs", "2b", "1/3", "2/3", 0], ["Cs", "2b", "1/3", "2/3", 0.358], ["W", "6c", 0.1472, 0.3383, 0.6644], ["Te", "2a", 0, 0, 0.4263], ["O", "6c", 0.0898, 0.5483, 0.6274], ["O", "6c", 0.122, 0.2485, 0.1737], ["O", "6c", 0.1266, 0.8657, 0.4993], ["O", "6c", 0.1944, 0.3873, 0.8024]], "relaxed_in": "r²SCAN+D3", "starting_structure": "a measured one from the Crystallography Open Database"}, "notes_on_the_results": {"notes": ["Elastic constants in GPa (atoms relaxed under strains of about 1%, x along a and y in the plane of a and b): C₁₁ = 164, C₁₂ = 65.5, C₁₃ = 32.4, C₃₃ = 55.3, C₄₄ = 22.4.", "A polycrystal, by Hill's mean: bulk modulus 61.0 GPa, shear modulus 32.6 GPa, Young's modulus 82.9 GPa, Poisson's ratio 0.27. The crystal is so anisotropic that the mean is only a rough guide, since Reuss's and Voigt's bounds put the bulk modulus between 50.3 and 71.6 GPa."]}, "run_times": {"this_calculation": ["Our DFT code, r²SCAN+D3 relaxation in a fixed cell for the elastic constants, 5 runs (36 atoms, 48 k-points): from 19 s (4 steps) to 3.9 min (8 steps) on 16 vCPUs, summing to 9.4 min."]}}